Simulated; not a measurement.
{"formula": "CrCo2Ir", "space_group": "Cmcm", "property": "magnetocrystalline anisotropy and orbital moments", "method": {"name": "r²SCAN with spin–orbit coupling, in the projected form, by second variation, summed by tetrahedra, without the spins' canting", "program": "dft", "known_error": "On 20 ferromagnetic metals in our tests, given their measured structures and orders, it had the measured easy direction for 16 and the anisotropy constant within a factor of two for 10, but another order can reverse its sign. r²SCAN has no unique form for spins that can tilt. On 60 random magnets with small cells, in the DFT code but with smearing, older PAW data and coarser k-meshes, the spin–orbit part in its multicollinear form, which we trust less, differed from the projected form's by a median of 21%, and had the other sign for 6."}, "notes": ["In the calculated order, spins are parallel out to 2.52 Å, and opposed in all of the Co–Cr pairs at 2.58 Å and in none of the Co–Co pairs at 2.60 Å. The real crystal's pattern can be another.", "The anisotropy field is 2K/M, the magnetic hardness is √(K/μ₀M²), and the bound on the energy product is for a coercivity as large as that field.", "The anisotropy is for 0 K, and includes the dipolar energy. We haven't tested the orbital moments against measurements.", "The remaining notes are on the crystal's structure and ground state.", "r²SCAN puts the magnetic metals Cr, Fe and Co too low in energy beside many of their compounds, so one that has been made can seem unstable, most of all where that element is among its competing phases.", "r²SCAN can give a metal moments that are too large, or that the real one lacks, and can choose the wrong order."], "caution": "Some of these results are doubtful; see the notes after them.", "structure": {"cell": {"a": 5.167, "b": 9.026, "c": 4.169}, "sites": [["Cr", "4c", 0, 0.1682, 0.25], ["Co", "8g", 0.2483, 0.9219, 0.25], ["Ir", "4c", 0, 0.665, 0.25]], "relaxed_in": "r²SCAN", "starting_structure": "a calculated one from the Open Quantum Materials Database"}, "values": {"anisotropy_constant_MJ_per_m3": 0.69, "anisotropy_energy_meV_per_magnetic_atom": 0.07, "easy_axis": "c", "hard_axis": "b", "direction_is_clear_of_the_k_point_error": true, "anisotropy_field_T": 7.6, "magnetic_hardness_parameter": 4.05, "bound_on_the_energy_product_kJ_per_m3": 11, "spin_magnetisation_T": 0.23, "orbital_moments_μB": {"spins along c": {"Cr": 0.009, "Co": 0.086, "Ir": 0.108}, "spins along a": {"Cr": 0.027, "Co": 0.088, "Ir": 0.123}}}, "ground_state": {"method": "r²SCAN", "program": "dft", "energy_above_hull_meV_per_atom": 79, "magnetic_order": "ferrimagnetic"}, "notes_on_the_results": {"notes": ["Spin–orbit coupling is added to the collinear state by second variation. In r²SCAN the spin moments within atomic spheres are Cr −2.71, Co 1.77, Ir 0.55 μB. The magnetic atoms are taken to be those of Cr and Co.", "The easiest direction is c. Spins along a cost 0.070 meV per magnetic atom more, and along b, the hardest, 0.145. The barrier between the first two is K = 0.69 MJ/m³, to within about 0.16 from the k-points and how they are summed.", "In meV per magnetic atom, the energy along a less that along c is made of +0.045 from spin–orbit coupling in second variation with smearing, +0.030 from removing the smearing and −0.005 from the dipolar fields between the atoms (without a sample's shape). Half the change in each element's spin–orbit energy is Cr +0.011, Co −0.224, Ir +0.265. That splits what two elements cause together equally between them, and would add up to the first part if second order were exact. The shares leave out what removing the smearing adds, so they are at best a rough guide to which element causes the anisotropy.", "Orbital moments are means over a site's atoms, projected on orthogonalised (Löwdin) atomic orbitals, in second variation, and positive where parallel to the atom's spin.", "The elements' parts nearly cancel, so second variation may be far off a self-consistent result.", "The dipolar part is summed over the spin density of the run without spin–orbit coupling. It leaves out each atom's field on itself, taking an atom to be all the points that lie nearest to it. With touching spheres as the atoms, it would be −0.004 meV per magnetic atom, in place of −0.005.", "In its projected form, r²SCAN sees the spin density only along the direction that is being tested, so a tilt of the spins away from that direction has no exchange field. Symmetry lets the spins cant when they lie along some of these directions. The projected form leaves out the energy of that canting, which can exceed the whole anisotropy, and reverse its sign.", "The finest k-mesh has 11,907 points. The directions' energies are summed on it by tetrahedra, which have no smearing but converge more slowly with the k-mesh. The density, the spin and orbital moments and the elements' shares have a Gaussian smearing of 0.1 eV. The PAW data and the cutoff, of 627 eV, are the defaults of the DFT code."]}, "run_times": {"this_property": ["r²SCAN single point (8 atoms, 441 k-points, spin-polarised): 56 s on 4 vCPUs (Intel Xeon).", "NumPy and SciPy, dipolar sum over the spin density: 6 s on 4 vCPUs (Intel Xeon).", "r²SCAN single point with force-theorem magnetic anisotropy, continued from the converged state, 2 runs (8 atoms, 441 k-points, spin-polarised): 10 min (3,528-point k-mesh for the non-self-consistent bands) and 21 min (11,907-point k-mesh for the non-self-consistent bands) on 4 vCPUs (Intel Xeon).", "Together these used 2.1 vCPU-hours."]}}